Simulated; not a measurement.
{"step": "Ru(CH3C(O)CHC(CH2)O)* → Ru* + CH3C(O)CHC(CH2)O*", "face": "Ru(10-15)", "about": "Part of a network of reactions for the thermal atomic layer deposition of Ru on itself. The slab was cut from the crystal at rev-vdW-DF2's lattice (a = 2.711, c = 4.276 Å), and is 7.2 Å thick, with its lowest 50% of atoms held. It has narrow (0001) terraces, between steps of both close-packed sorts. In rev-vdW-DF2's tests of this slab with Cl, CO and an adatom, a finer k-mesh than the energies' moved an energy of adsorption by up to 0.01 eV (0.6%), a wider cell (where the site was the same) by 0.01 eV (0.6%), and more held layers by 0.13 eV (7.0%), where the percentages are of those energies' mean size.", "method": "Plane-wave PAW DFT in our DFT code. rev-vdW-DF2 made the structures and vibrations, from starts that learned potentials proposed, and r²SCAN+rVV10, optB88-vdW and RPBE are single points on those structures. optB88-vdW is close kin to rev-vdW-DF2, so their agreement shows little, and RPBE has no dispersion, so it binds large fragments too weakly. A star marks what is adsorbed. Each fragment is alone in its cell on a clean face, where a film that grows is crowded and rough. Energies are electronic, with no zero-point energy unless they say so. The slab is Ru80, with its lowest 40 atoms held, in a cell of 1.35 nm² by 25 Å, with a dipole correction. Its k-mesh is 2×2 shifted for structures and 3×3 for energies, which are extrapolated from a Gaussian smearing of 0.2 eV. Each energy had a search for lower electronic states. rev-vdW-DF2's also tested for a magnet, and the other methods have spin only where it found one. Wavenumbers are with the slab held still, so by the reduced mass the stretch of a bond to one of its atoms is too low, by up to about half where that atom is much the lighter. Reactants and products are each at their lowest found, and apart, from runs that aren't among those timed here. Atoms count as bonded within 1.22 times the sum of their covalent radii plus 0.1 Å, and hollows of different stacking aren't told apart.", "search": "The learned potential PET-MAD began 32 scans, and refined the lowest, which it also tried at 24 other places. Another learned potential climbed from 32 copies of the lowest tops. DFT tried 1 of the lowest paths, and a lower one may exist. Moves between sites and conformers are taken to be faster than the step. One calculator jumped between all these structures, which is the likely cause of any warning on its trajectory's energy.", "known_errors": ["Against 15 barriers of small molecules on Ru, Rh, Ir and NiAl, derived from measurements (three are those of functionals that match molecular beams, one of them RPBE), the mean absolute error was 0.41 eV (46% of the mean size) in rev-vdW-DF2, 0.50 (55%) in r²SCAN+rVV10, 0.35 (39%) in optB88-vdW and 0.16 (18%) in RPBE. On average rev-vdW-DF2 put the 7 from the gas 0.56 eV (77%) too low, the 5 splittings on the surface 0.29 eV (31%) too low and the 3 recombinations 0.28 eV (22%) too high. In rev-vdW-DF2, 29 differences between them of over 0.2 eV (0.87 on average) were 58% off, and 86% had the right sign. So rev-vdW-DF2 missed our pass mark (0.2 eV and 25%, with differences under 50% off and 85% right in sign). RPBE met it. Trends between faces are barely tested. No measured case had a halogen, a precursor or a large ligand, or was on Mo or a silicide.", "In all 26 whole reactions that were checked against tabulated enthalpies (of metal halides, carbonyls and RuO₄), all four methods put the way from the gaseous precursor to the film too far uphill, by a mean 1.6 to 1.9 eV a molecule (47% to 57% of the mean size). Their spread doesn't show this error, and how it's shared among the steps is unknown.", "A random 162 steps were searched again on PET-MAD alone, about three times as hard and from another seed. In rev-vdW-DF2 its top was over 0.1 eV lower (about 14% of a typical barrier) in 24, and that much higher in 11. Only 10 of the lower ones were converged saddles that lead to the products, and those were at most 0.5 eV lower.", "As a test of the program alone, VASP made r²SCAN+rVV10 single points on the same structures for 1099 steps of smaller fragments without spin. Its barriers differed from our DFT code's by a mean 0.004 eV (0.6% of their mean size), and by at most 0.03."], "outcome": "On the lowest proposed path DFT found no saddle, and its products relaxed straight back to the reactants. The path may rise further, so the barrier is a lower bound for it. The top is no stationary point: DFT relaxed it with its reacting coordinates held where PET-MAD's path was highest, and with springs on any other bond within the adsorbate that was about to part.", "top_above_the_reactants_eV": {"rev-vdW-DF2": 1.05, "r²SCAN+rVV10": 1.11, "optB88-vdW": 1.06, "RPBE": 0.95, "range": "0.16 eV, 15% of their mean size (0.06 eV without RPBE)"}, "reaction_energy_eV": {"rev-vdW-DF2": 0.31, "r²SCAN+rVV10": 0.3, "optB88-vdW": 0.28, "RPBE": 0.41, "range": "0.13 eV, 40% of their mean size (0.03 eV without RPBE)", "signs": "agree"}, "rates": {"about": "By transition-state theory, at kT/h over the highest in free energy of the top and the two sides, with no tunnelling, diffusion or count of equivalent paths. Where two fragments meet, a constant is per site, and is to be multiplied by both coverages. The adsorbate's atoms vibrate harmonically on a rigid slab, with imaginary modes and those under 50 cm⁻¹ raised to that, which understates the entropy of what is loosely bound.", "°C": [200, 300, 400], "forward": {"rev-vdW-DF2_zero_point_change_to_the_top_eV": -0.06, "rev-vdW-DF2_prefactor_over_the_top_at_300_°C_per_s": "1.1e+13", "log10_rate_constant_per_s": {"rev-vdW-DF2": [2.3, 4.3, 5.6], "r²SCAN+rVV10": [1.8, 3.8, 5.2], "optB88-vdW": [2.3, 4.2, 5.5], "RPBE": [3.5, 5.2, 6.4], "range": [1.7, 1.4, 1.2], "range_without_RPBE": [0.5, 0.5, 0.4]}}, "backward": {"rev-vdW-DF2_zero_point_change_to_the_top_eV": -0.03, "rev-vdW-DF2_prefactor_over_the_top_at_300_°C_per_s": "7.9e+12", "log10_rate_constant_per_s": {"rev-vdW-DF2": [5.2, 6.6, 7.5], "r²SCAN+rVV10": [4.5, 6.0, 7.0], "optB88-vdW": [4.9, 6.3, 7.3], "RPBE": [7.4, 8.4, 9.1], "range": [2.9, 2.4, 2.1], "range_without_RPBE": [0.7, 0.6, 0.5]}}}, "in_rev-vdW-DF2": {"apart": {"Ru(CH3C(O)CHC(CH2)O)*": "Ru to 5 Ru; C to 1 Ru (×3); O to 1 Ru", "Ru*": "Ru to 5 Ru", "CH3C(O)CHC(CH2)O*": "C to 1 Ru (×2); O to 1 Ru (×2)"}, "along_the_path": {"before": {"eV_against_the_top_on_the_structures_mesh": -0.89, "parting_Ru1–O6_Å": 2.09, "bonded": "Ru to 5 Ru; C to 1 Ru (×3); O to 1 Ru (×2)"}, "top": {"eV_against_the_top_on_the_structures_mesh": 0.0, "parting_Ru1–O6_Å": 2.89, "bonded": "Ru to 5 Ru; C to 2 Ru; C to 1 Ru (×2); O to 1 Ru (×2)"}}, "at_the_top": {"bonds_to_the_slab_Å": {"Ru1–Ru(s)": [2.49, 2.51, 2.52, 2.54, 2.73], "C2–Ru(s)": [2.32, 2.46], "C5–Ru(s)": [2.12], "O6–Ru(s)": [2.17], "C7–Ru(s)": [2.32], "O14–Ru(s)": [2.04]}, "own_bonds_Å": {"C2–C5": 1.47, "C5–O6": 1.35, "C5–C7": 1.46, "C7–C9": 1.42, "C9–C10": 1.5, "C9–O14": 1.29}, "bader_charge_e": -0.99, "bader_charges_e": {"Ru1": 0.01, "C2": -0.24, "C5": 0.53, "O6": -1.04, "C7": -0.13, "C9": 0.76, "C10": 0.01, "O14": -1.09}, "work_function_eV": {"clean": 4.87, "with_it": 4.45}, "d_band_centre_of_the_bonded_atoms_when_clean_eV": -1.44, "largest_move_of_a_slab_atom_Å": 0.14, "wavenumbers_cm-1": "48i 65 93 120 125 127 128 190 198 242 270 290 310 371 391 493 548 556 608 632 791 838 886 918 979 994 1001 1136 1204 1265 1333 1339 1366 1407 1426 1444 2808 2894 2959 2983 3043 3070", "structure_Å": "Ru1 0.00 0.00 0.59; C2 -3.24 2.12 1.51; H3 -2.14 2.30 1.47; H4 -3.73 2.88 2.13; C5 -3.61 0.72 1.78; O6 -2.73 -0.26 1.51; C7 -4.95 0.49 2.28; H8 -5.44 1.35 2.75; C9 -5.67 -0.73 2.36; C10 -7.04 -0.77 2.98; H11 -7.33 0.19 3.42; H12 -7.07 -1.56 3.74; H13 -7.77 -1.04 2.19; O14 -5.24 -1.85 1.89; Ru(s) -0.31 1.40 -1.47; Ru(s) -0.02 -1.41 -1.47; Ru(s) -2.42 -0.28 -0.64; Ru(s) 1.88 1.56 -0.12; Ru(s) 2.16 -1.09 -0.13; Ru(s) -2.69 2.49 -0.72; Ru(s) -4.76 0.91 0.00; Ru(s) -4.34 -1.89 0.07"}}, "run_times": ["a search for a fragment's poses with the learned potential PET-MAD (94 atoms): 996 s on 16 vCPUs (AMD EPYC).", "a search for a step's saddles with the learned potential PET-MAD (94 atoms): 2,153 s on 16 vCPUs (Intel Xeon).", "rev-vdW-DF2 search for a saddle and its ends in our DFT code, with the learned potential PET-MAD choosing the steps, 2 runs (94 atoms): 342 to 5,396 s each on 16 vCPUs (AMD EPYC, Intel Xeon).", "rev-vdW-DF2 relaxation of a slab in our DFT code (80 atoms): 45 s on 16 vCPUs (AMD EPYC).", "rev-vdW-DF2 single point on a slab in our DFT code, with a search for lower electronic states, 3 runs (80 to 94 atoms): 31 to 1,431 s each on 16 vCPUs (AMD EPYC, Intel Xeon).", "r²SCAN+rVV10 single point on a slab in our DFT code, with a search for lower electronic states, 2 runs (80 to 94 atoms): 170 to 284 s each on 16 vCPUs (AMD EPYC).", "optB88-vdW single point on a slab in our DFT code, with a search for lower electronic states, 2 runs (80 to 94 atoms): 45 to 145 s each on 16 vCPUs (AMD EPYC, Intel Xeon).", "RPBE single point on a slab in our DFT code, with a search for lower electronic states, 2 runs (80 to 94 atoms): 39 to 90 s each on 16 vCPUs (AMD EPYC, Intel Xeon).", "searches for saddles and their ends with a learned potential, and not DFT (94 atoms): 31 s on one shared H100.", "rev-vdW-DF2 force constants of an adsorbate by finite differences in our DFT code, 3 runs (94 atoms): 691 to 972 s each on 16 vCPUs (AMD EPYC)."]}